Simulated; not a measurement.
{"formula": "InAs", "space_group": "F-43m", "property": "the electronic permittivity and Born charges in a chosen functional, on the same structure", "method": {"name": "the electrons' response, starting from the crystal as relaxed in r²SCAN+rVV10", "program": "our DFT code", "settings": {"functional": "pbesol"}, "in_general": "Perturbation theory in the chosen functional, with no U, gives the electrons' response to a uniform field, with local fields and exchange and correlation. The structure and magnetic order stay the ground state's, so a difference between functionals is the electrons' alone. Against about 20 crystals' measurements, the mean permittivity in PBEsol was typically 10% high, in r²SCAN 4% high and in HSE06 2% off, more at narrow gaps. Our DFT code, or in a repeat VASP, gives the permittivity and the Born charges, and our own scripts impose the crystal's symmetry and the charges' sum rule, and take square roots for the indices."}, "values": {"electronic_permittivity_in_PBEsol": null, "refractive_index_in_PBEsol": null, "birefringence_in_PBEsol": null}, "structure": {"cell": {"a": 6.083}, "sites": [["In", "4a", 0, 0, 0], ["As", "4c", 0.25, 0.25, 0.25]], "relaxed_in": "r²SCAN+rVV10", "starting_structure": "a measured one from the Crystallography Open Database"}, "notes_on_the_results": {"notes": ["Electronic permittivity: no result. In PBEsol the crystal has no gap, or almost none, and so no permittivity."]}, "run_times": {"this_calculation": ["Our DFT code, PBEsol single point (2 atoms, 9×9×9 k-mesh): 3 s on 4 vCPUs (Intel Xeon)."]}}